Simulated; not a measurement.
{"formula": "Zr3AuIn2", "space_group": "P4/mmm", "property": "orbital make-up of the electronic states", "method": {"name": "r²SCAN, with Löwdin's projections of the states", "program": "our DFT code", "known_error": "In our tests on 61 crystals, our DFT code and VASP agreed within 0.05 eV on a centre and 1 point on a share nine times in ten, but another choice of orbitals often changes a share by 10 to 60% of itself, and typically moves a centre by 0.1 eV, or by 0.3 for an early metal's d and 0.7 for a metal's p."}, "notes": ["Our DFT code projects the states on free atoms' orbitals, made orthogonal by Löwdin's method, and our own script averages over energy, so counts and shares are approximate.", "A shell's centre is the mean energy of the middle 80% of its filled states, over all its element's atoms, and its marks are the means around their 10% and 90% points. Its count includes its share of the bonds, so a formally empty shell has one too.", "Energies are from the Fermi level, and states are counted down to −12 eV, or −17 for Zr 4d, In 5s and In 5p. A shell may have gaps between its marks, so its centre is a mean and needn't be a level. Weight in a distant band can pull a mark far out, and the centre too.", "Densities of states are of both spins, and are converged to about 5%, except beside narrow peaks and in dips. Those at the Fermi level are averaged over about 0.1 eV, so beside a steep edge they take in its tail.", "The rest of the states lies in shells that aren't named, such as most elements' outer s, or in no orbital, as between the atoms. Most metals' empty p shells aren't projected on, so their neighbours' counts and shares take in part of that weight.", "These states are calculated without spin–orbit coupling, which would split Au 5d and In 5p."], "structure": {"cell": {"a": 3.137, "c": 12.85}, "sites": [["Zr", "1a", 0, 0, 0], ["Zr", "2g", 0, 0, 0.3459], ["Au", "1d", 0.5, 0.5, 0.5], ["In", "2h", 0.5, 0.5, 0.173]], "relaxed_in": "r²SCAN", "starting_structure": "a calculated one from the Alexandria database"}, "values": {"filled_shells": {"Zr 4d": {"electrons_per_atom": 3.1, "centre_eV": -1.74, "lower_mark_eV": -5.4, "upper_mark_eV": -0.3}, "Au 5d": {"electrons_per_atom": 9.5, "centre_eV": -5.2, "lower_mark_eV": -6.0, "upper_mark_eV": -3.7}, "In 5s": {"electrons_per_atom": 1.1, "centre_eV": -6.18, "lower_mark_eV": -8.3, "upper_mark_eV": -3.1}, "In 5p": {"electrons_per_atom": 2.3, "centre_eV": -2.79, "lower_mark_eV": -6.6, "upper_mark_eV": -0.9}}, "states_at_the_fermi_level_per_eV_per_atom": 0.65, "mean_states_per_eV_per_atom_in_ranges_from_the_fermi_level": {"−1.5 to 0 eV": 0.76, "−0.3 to 0 eV": 0.61, "0 to 0.3 eV": 0.66, "0 to 1.5 eV": 0.6}, "shares_at_the_fermi_level_percent": {"Zr 4d": 77, "In 5p": 10, "Au 5d": 3, "In 5s": 1, "the rest": 9}, "states_at_the_fermi_level_per_eV_per_atom_of_its_element": {"Zr 4d": 1.0, "Au 5d": 0.12, "In 5s": 0.018, "In 5p": 0.19}}, "ground_state": {"method": "r²SCAN", "program": "our DFT code", "energy_above_hull_meV_per_atom": 13, "magnetic_order": "none"}, "notes_on_the_results": {"notes": ["Within 1.5 eV of the Fermi level the density of states, per eV and atom and averaged over about 0.1 eV, is highest (1.15) at −0.80 eV. It stays above half of that from −1.18 to +0.28 eV. Within 1.5 eV of the Fermi level it is lowest (0.45) at +1.25 eV."]}, "run_times": {"this_property": ["Our DFT code, r²SCAN single point with density of states (6 atoms, 363 k-points, 2,205-point k-mesh for the density of states): 30 s on 4 vCPUs (AMD EPYC)."]}}